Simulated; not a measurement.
{"material": "amorphous Hf₆₀Al₃₅Ta₅ oxide", "family": "amorphous high-κ oxides", "design": {"base": "Hf", "second": "Al", "second_percent": 35, "third": "Ta", "third_percent": 5, "fourth": null, "fourth_percent": 0, "nitrogen": 0}, "nominal_atomic_percent": {"Al": 12.28, "Hf": 21.05, "O": 64.91, "Ta": 1.75}, "method": "One cell of this glass, which learned potentials quenched from the melt and DFT then relaxed. One cell's values scatter about the glass's. Springs kept the hot anions from pairing. So fast a quench leaves more disorder than a real glass has, and the composition may really crystallise or unmix. VASP then calculated the cells in r²SCAN+rVV10 at one k-point, without spin. A cell counts as relaxed if no force is over 0.15 eV/Å. A learned potential proposes how the ions follow a strain or a field, and directions in which it slides are pinned. That can leave one cell's modulus a fifth too high. The moduli are Voigt's averages, an upper bound. Neighbours are counted within 1.32 times the cation's usual distance to its three nearest anions, and their means are over the cations. The mean bond length averages each kind of bond's median. The formation energy is from the elements' crystals and molecules, whose runs had their own cutoff and k-meshes, with no correction. The electrons' responses are plain r²SCAN's. The spectrum is of independent electrons on a finer mesh, with the empty bands raised by HSE06's shift. Tauc's line is fitted where α is 30,000 to 200,000 per cm, and no gap is given where it ends well below the cells' lowest transitions. The index is at 633 nm, from ε∞ in a finite field, with that spectrum's dispersion.", "check_against_measurements": {"summary": "Against measurements on dense films and bulk glasses of oxides and oxynitrides, this method's mean error, and its root-mean-square error in a change, were: density 1% low and 5% (45 cases); Young's modulus 18% low and 21% (29 cases); index 1% high and 3% (34 cases); dielectric constant κ 3% low and 37% (76 cases); Tauc gap 13% low and 23% (31 cases, and 1 with no value). Over amorphous materials of all sorts, they were 1% high and 2% for 50 bond lengths, and 1% high and 13% for 53 coordination numbers. No formation energy or thermal conductivity was compared.", "properties": {"density": {"bar": "met", "least_change_taken_as_resolved": "12%"}, "Young's modulus": {"bar": "missed, with an error in a change of 21% (23% among films), against a bar of 11% and 64% for predicting no change", "least_change_taken_as_resolved": "26%"}, "refractive index": {"bar": "missed, with an error in a change of 4.1% among films, against a bar of 3.5% and 19% for predicting no change", "least_change_taken_as_resolved": "7%"}, "dielectric constant κ": {"bar": "missed, with an error in a change of 37% (45% among films), against a bar of 15% and 90% for predicting no change", "least_change_taken_as_resolved": "57%"}, "Tauc gap": {"bar": "missed, with an error in a change of 23%, against a bar of 9% and 39% for predicting no change", "least_change_taken_as_resolved": "26%"}, "mean bond length": {"bar": "missed, with an error in a change of 2.7% among films, against a bar of 2% and 22% for predicting no change", "least_change_taken_as_resolved": "4%"}, "mean coordination number": {"bar": "missed, with an error in a change of 13% (15% among films), against a bar of 10% and 69% for predicting no change", "least_change_taken_as_resolved": "17%"}}}, "atoms_in_the_cell": {"Al": 12, "Hf": 21, "O": 65, "Ta": 2}, "density_g_per_cm3": 7.915, "youngs_modulus_gpa": 194.555, "mean_coordination": 5.914, "mean_bond_length_angstrom": 2.034, "formation_energy_ev_per_atom": -3.549, "static_dielectric_constant": 14.666, "refractive_index": 2.006, "tauc_gap_ev": 5.097, "bulk_modulus_gpa": 162.312, "shear_modulus_gpa": 74.816, "electronic_dielectric_constant": 3.919, "hse06_gap_between_levels_at_gamma_ev": 4.751, "failures": [], "structure_from_the_learned_potential": {"cubic_cell_side_angstrom": 10.484, "positions_angstrom": {"Al": [[4.77, 7.595, 6.607], [4.452, 1.954, 0.264], [2.098, 7.95, 7.215], [6.871, 7.485, 4.751], [4.392, 9.392, 8.987], [6.053, 2.171, 8.295], [7.479, 9.88, 9.311], [9.817, 8.9, 4.748], [10.002, 8.348, 7.866], [6.95, 5.133, 0.913], [0.449, 6.41, 3.182], [8.831, 4.878, 4.495]], "Hf": [[3.905, 5.071, 9.279], [4.821, 7.099, 1.734], [2.319, 4.338, 1.762], [7.389, 9.039, 2.21], [3.502, 5.387, 4.831], [6.919, 7.06, 9.254], [8.823, 2.008, 7.517], [9.776, 5.222, 0.697], [8.509, 1.507, 3.91], [6.652, 5.061, 6.623], [0.824, 3.303, 4.72], [7.844, 1.917, 0.675], [0.734, 5.129, 7.573], [0.791, 2.22, 9.503], [5.829, 3.612, 3.644], [2.937, 10.003, 0.91], [0.098, 10.244, 1.957], [2.768, 8.579, 4.049], [3.407, 2.764, 7.017], [5.896, 0.228, 5.388], [1.68, 7.287, 10.207]], "O": [[6.042, 8.717, 5.894], [7.256, 3.305, 7.596], [10.236, 1.822, 5.868], [3.538, 8.406, 10.199], [6.095, 7.747, 3.19], [2.236, 3.8, 8.585], [9.278, 8.838, 1.703], [5.244, 6.348, 7.883], [4.759, 3.498, 8.331], [6.061, 8.949, 8.81], [3.899, 8.862, 2.252], [8.304, 8.364, 4.142], [1.302, 0.828, 0.456], [0.706, 7.957, 3.958], [1.826, 9.413, 5.934], [3.404, 6.764, 3.306], [10.336, 0.667, 8.184], [5.688, 5.598, 10.262], [4.754, 3.984, 5.723], [9.36, 5.694, 2.941], [9.564, 3.24, 3.754], [3.068, 7.227, 5.782], [10.217, 3.459, 8.07], [1.119, 8.64, 8.666], [3.202, 5.952, 0.581], [5.395, 6.353, 5.335], [0.409, 7.06, 6.924], [4.946, 1.844, 4.28], [9.245, 2.036, 9.781], [2.263, 1.728, 5.375], [7.021, 2.435, 2.597], [7.892, 6.169, 5.376], [5.016, 1.326, 7.014], [8.133, 6.341, 0.308], [1.507, 5.059, 3.716], [3.992, 1.203, 1.813], [2.138, 1.334, 7.875], [3.743, 8.754, 7.528], [4.047, 0.449, 9.833], [6.277, 8.022, 0.744], [9.854, 9.449, 6.445], [9.998, 0.009, 3.962], [7.342, 0.851, 8.374], [0.946, 6.187, 1.494], [3.981, 10.141, 4.591], [2.009, 10.321, 2.993], [2.199, 4.312, 6.111], [3.573, 3.459, 0.369], [2.522, 6.375, 8.383], [10.164, 4.705, 5.728], [1.317, 8.78, 1.008], [1.848, 2.562, 2.994], [6.025, 5.243, 2.367], [0.163, 5.995, 9.495], [6.046, 2.292, 10.162], [3.862, 4.122, 3.212], [7.69, 1.191, 5.77], [7.341, 3.887, 4.899], [9.248, 1.23, 1.939], [8.195, 3.937, 0.819], [6.928, 0.046, 3.563], [8.57, 8.537, 8.889], [7.345, 10.398, 0.508], [7.827, 5.94, 7.972], [0.731, 3.685, 0.589]], "Ta": [[0.93, 0.455, 6.615], [3.242, 1.292, 3.615]]}}, "structure_relaxed_by_dft": {"cubic_cell_side_angstrom": 10.472, "positions_angstrom": {"Al": [[4.762, 7.584, 6.594], [4.447, 1.966, 0.266], [2.092, 7.942, 7.194], [6.862, 7.471, 4.744], [4.379, 9.404, 8.953], [6.045, 2.169, 8.292], [7.463, 9.867, 9.308], [9.809, 8.892, 4.744], [9.981, 8.339, 7.858], [6.943, 5.12, 0.909], [0.441, 6.41, 3.174], [8.822, 4.869, 4.488]], "Hf": [[3.898, 5.076, 9.259], [4.817, 7.075, 1.728], [2.307, 4.345, 1.761], [7.379, 9.021, 2.206], [3.489, 5.371, 4.828], [6.898, 7.056, 9.241], [8.818, 2.012, 7.514], [9.76, 5.222, 0.699], [8.492, 1.498, 3.903], [6.642, 5.044, 6.615], [0.823, 3.291, 4.71], [7.836, 1.914, 0.677], [0.728, 5.132, 7.561], [0.801, 2.219, 9.5], [5.824, 3.606, 3.643], [2.946, 9.997, 0.907], [0.11, 10.231, 1.963], [2.776, 8.565, 4.033], [3.399, 2.758, 7.018], [5.889, 0.22, 5.383], [1.675, 7.292, 10.189]], "O": [[6.04, 8.695, 5.892], [7.246, 3.295, 7.584], [10.233, 1.824, 5.874], [3.527, 8.415, 10.164], [6.083, 7.731, 3.186], [2.244, 3.814, 8.575], [9.272, 8.826, 1.698], [5.228, 6.342, 7.878], [4.759, 3.491, 8.33], [6.045, 8.945, 8.798], [3.901, 8.846, 2.244], [8.294, 8.357, 4.14], [1.307, 0.83, 0.463], [0.708, 7.96, 3.942], [1.828, 9.399, 5.909], [3.397, 6.735, 3.284], [10.317, 0.658, 8.19], [5.678, 5.58, 10.254], [4.745, 3.977, 5.728], [9.343, 5.686, 2.931], [9.549, 3.234, 3.754], [3.063, 7.214, 5.763], [10.228, 3.445, 8.056], [1.116, 8.642, 8.642], [3.189, 5.953, 0.56], [5.384, 6.335, 5.329], [0.401, 7.063, 6.905], [4.958, 1.837, 4.295], [9.245, 2.047, 9.774], [2.268, 1.728, 5.37], [7.007, 2.43, 2.59], [7.879, 6.155, 5.368], [5.009, 1.314, 7.02], [8.119, 6.325, 0.296], [1.497, 5.058, 3.711], [4.004, 1.209, 1.813], [2.127, 1.339, 7.879], [3.734, 8.746, 7.505], [4.049, 0.465, 9.819], [6.274, 7.997, 0.731], [9.839, 9.445, 6.441], [10.011, 0.014, 3.972], [7.337, 0.856, 8.383], [0.949, 6.189, 1.491], [3.988, 10.125, 4.576], [2.023, 10.314, 2.99], [2.191, 4.294, 6.103], [3.559, 3.462, 0.374], [2.513, 6.381, 8.348], [10.155, 4.708, 5.717], [1.325, 8.771, 1.014], [1.835, 2.558, 2.985], [6.003, 5.227, 2.359], [0.165, 5.995, 9.479], [6.043, 2.299, 10.155], [3.842, 4.078, 3.227], [7.68, 1.188, 5.766], [7.336, 3.873, 4.899], [9.228, 1.213, 1.944], [8.194, 3.928, 0.836], [6.92, 0.042, 3.566], [8.554, 8.526, 8.885], [7.324, 10.38, 0.518], [7.816, 5.922, 7.962], [0.732, 3.69, 0.589]], "Ta": [[0.922, 0.445, 6.613], [3.249, 1.3, 3.615]]}}, "run_times": ["melt and quench on the learned potential PET-MAD-S 1.6 (with VASP's single points, to correct its pressure), 6 runs (99 to 100 atoms): 5,852 to 9,553 s each on 4 vCPUs (AMD EPYC).", "r²SCAN+rVV10 relaxation in VASP, 6 runs (99 to 100 atoms): 252 to 929 s each on 16 vCPUs (AMD EPYC, Intel Xeon).", "r²SCAN response to a field in VASP, 4 runs (99 to 100 atoms): 1,087 to 1,509 s each on 16 vCPUs (AMD EPYC).", "r²SCAN+rVV10 force constants in VASP, 4 runs (99 to 100 atoms): 547 to 1,237 s each on 16 vCPUs (AMD EPYC).", "r²SCAN+rVV10 elastic constants in VASP, 6 runs (99 to 100 atoms): 857 to 1,570 s each on 16 vCPUs (AMD EPYC, Intel Xeon).", "HSE06 levels in VASP, 4 runs (99 to 100 atoms): 176 to 201 s each on 16 vCPUs (AMD EPYC, Intel Xeon).", "r²SCAN optical spectrum in VASP, 4 runs (99 to 100 atoms): 513 to 966 s each on 16 vCPUs (AMD EPYC)."]}